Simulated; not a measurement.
{"formula": "FePd6Au2", "space_group": "C2/m", "property": "relaxed structure and formation energy", "method": {"name": "r²SCAN", "program": "dft", "known_error": "On magnetic metals in our tests, it missed measured formation enthalpies by 0.08 eV per atom and volumes by 2% on average. Its competing phases and elements may have used any of our builds. Put on one zero, their energies agreed within 0.13 meV per atom in nine of ten, but about one magnetic run in fifty ended in another state."}, "notes": ["A learned potential took the relaxation's first steps, and DFT finished it. No distortion of lower symmetry was looked for, except any that an order of spins or orbitals brings, so the crystal may be unstable against one.", "The values with spin–orbit coupling rest on a further run, with no atom moved and the spins started along c. All the others leave it out.", "The hull is built from a list of measured and predicted phases of these elements, in the same method. Most of those were relaxed by a learned potential and then loosely by DFT, which in a few left the potential's cell as it was.", "In our tests the cohesive energies of 22 transition metals missed by 0.4 eV per atom on average, and a compound carries its elements' errors in proportion.", "The states at the Fermi level are averaged over about 0.1 eV.", "A label such as Pd1 counts that element's sites, in the structure's order.", "The formation energy is relative to ferromagnetic bcc Fe, fcc Pd (ferromagnetic in r²SCAN, unlike the real metal; the moments lower that metal by about 10 meV per Pd atom) and fcc Au.", "Our list of phases has no other structure of this formula, so none was compared.", "r²SCAN puts the magnetic metals Cr, Fe and Co too low in energy beside many of their compounds, so one that has been made can seem unstable, most of all where that element is among its competing phases. In our tests, the formation energies of CoSb, Co₂P, Zr₂Co, HfCo₂, FeGe, FeSi and Cr₃Si lay about 0.1 to 0.2 eV per atom above measured ones, but those of Pt's alloys with Cr or Fe (CrPt₃, FePt, FePt₃ and Fe₃Pt) lay about as far below.", "r²SCAN can give a metal moments that are too large, or that the real one lacks, and can choose the wrong order."], "structure": {"cell": {"a": 8.744, "b": 3.96, "c": 8.309, "beta": 107.43}, "sites": [["Fe", "2a", 0, 0, 0], ["Pd", "4i", 0.0005, 0, 0.6722], ["Pd", "4i", 0.3346, 0, 0.1074], ["Pd", "4i", 0.335, 0, 0.4446], ["Au", "4i", 0.3343, 0, 0.7793]], "relaxed_in": "r²SCAN", "before_relaxation": {"source": "a calculated one from the Alexandria database", "space_group": "C2/m", "cell": {"a": 8.851, "b": 3.98, "c": 8.411, "beta": 107.91}, "sites": [["Fe", "2a", 0, 0, 0], ["Pd", "4i", 0.0009, 0, 0.6716], ["Pd", "4i", 0.3338, 0, 0.1076], ["Pd", "4i", 0.3347, 0, 0.4445], ["Au", "4i", 0.3355, 0, 0.7804]]}}, "values": {"formation_energy_eV_per_atom": -0.112, "energy_above_hull_meV_per_atom": 19, "cohesive_energy_eV_per_atom": 4.12, "band_gap_eV": 0.0, "states_at_fermi_level_per_eV_per_atom": 0.56, "unenhanced_sommerfeld_coefficient_mJ_per_K2_per_mol_of_atoms": 1.32, "density_g_per_cm3": 13.17, "volume_Å3_per_atom": 15.25, "magnetic_order": "ferromagnetic", "kind_of_order_is_decided_in_this_method": true, "net_moment_μB_per_formula_unit": 5.04, "formation_energy_with_spin_orbit_eV_per_atom": -0.119, "band_gap_with_spin_orbit_eV": 0.0, "states_at_fermi_level_with_spin_orbit_per_eV_per_atom": 0.59, "dimensions_of_bonding": 3, "is_polar": false, "nearest_neighbours_Å": {"Fe–Pd": 2.72, "Pd–Au": 2.72, "Pd–Pd": 2.75}, "neighbours": {"Fe": "8 Pd (2 at 2.72, 4 at 2.75 and 2 at 2.79 Å) and 4 Au at 2.79 Å [cuboctahedron]", "Pd1": "1 Fe at 2.72 Å, 3 Au (2 at 2.76 and 1 at 2.79 Å) and 8 Pd at 2.79 to 2.86 Å [cuboctahedron]", "Pd2": "4 Au (1 at 2.72, 1 at 2.76 and 2 at 2.80 Å), 3 Fe (2 at 2.75 and 1 at 2.79 Å) and 5 Pd (2 at 2.78, 2 at 2.79 and 1 at 2.80 Å) [cuboctahedron]", "Pd3": "9 Pd at 2.75 to 2.82 Å and 3 Au (1 at 2.78 and 2 at 2.81 Å) [cuboctahedron]", "Au": "10 Pd at 2.72 to 2.81 Å and 2 Fe at 2.79 Å [cuboctahedron]"}, "shortest_distances_of_other_pairs_Å": {"Au–Au": 3.93, "Fe–Fe": 3.96}, "lowest_mixture_of_other_formulas": [{"formula": "PdAu", "space_group": "I4_1/amd", "share_of_atoms": 0.444, "formation_energy_eV_per_atom": -0.111, "structure_is_from": "our own calculations"}, {"formula": "Fe2Pd7", "space_group": "Fmmm", "share_of_atoms": 0.333, "formation_energy_eV_per_atom": -0.157, "structure_is_by_analogy": true}, {"formula": "FePd5", "space_group": "Cmmm", "share_of_atoms": 0.222, "formation_energy_eV_per_atom": -0.135, "structure_is_from": "Alexandria"}], "energy_above_that_mixture_meV_per_atom": 19}, "run_times": {"relaxation_and_ground_state": ["The learned potential PET-OMat, first guess at the structure, which DFT may not use (9 atoms): 8 s on 4 vCPUs (AMD EPYC).", "r²SCAN single point, 2 runs (9 atoms): 15 s (72 k-points, spin-polarised) and 18 s (320 k-points, light settings) on 4 vCPUs (AMD EPYC).", "r²SCAN single point, 14 runs (spin-polarised): from 14 s (9 atoms, 320 k-points, light settings) to 2.0 min (36 atoms, 120 k-points, light settings) on 16 vCPUs (AMD EPYC), summing to 9.3 min.", "r²SCAN relaxation, 5 runs (spin-polarised): from 25 s (9 atoms, 288 k-points, 5 steps) to 3.8 min (36 atoms, 196 k-points, 4 steps) on 16 vCPUs (AMD EPYC), summing to 6.8 min.", "r²SCAN single point with band energies (9 atoms, 784 k-points, bands at 454 k-points, spin-polarised): 41 s on 16 vCPUs (AMD EPYC).", "r²SCAN single point with density of states (9 atoms, 144 k-points, 1,152-point k-mesh for the density of states, spin-polarised): 17 s on 16 vCPUs (AMD EPYC).", "r²SCAN+SOC single point with density of states (9 atoms, 144 k-points, 1,152-point k-mesh for the density of states): 64 s on 16 vCPUs (AMD EPYC).", "Together these used 4.9 vCPU-hours."]}}